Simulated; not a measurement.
{"formula": "Ca2Pt4Ge3Sb", "space_group": "P-4m2", "property": "electric field gradients and quadrupole couplings", "method": {"name": "r²SCAN", "program": "dft", "known_error": "These runs use's own PAW data, which differ from the ground state's."}, "notes": ["The gradients are for atoms at rest. Vzz is the tensor's principal value of largest size. A coupling is the size of eQVzz/h, for the isotope's tabulated quadrupole moment Q (Stone, IAEA, INDC(NDS)-0833, 2021). A site's number counts its element's sites in the structure's order.", "Spin–orbit coupling is left out, which can move the gradients at and beside Pt and Sb. In our tests it moved some heavy elements' by next to nothing, and Bi's in Bi₂Se₃ by over half."], "caution": "Some of these results are doubtful; see the notes after them.", "structure": {"cell": {"a": 4.388, "c": 10.268}, "sites": [["Ca", "2g", 0, 0.5, 0.2405], ["Pt", "1a", 0, 0, 0], ["Pt", "1b", 0.5, 0.5, 0], ["Pt", "2g", 0, 0.5, 0.6404], ["Ge", "1c", 0.5, 0.5, 0.5], ["Ge", "2g", 0, 0.5, 0.8778], ["Sb", "1d", 0, 0, 0.5]], "relaxed_in": "r²SCAN", "starting_structure": "a calculated one from the Alexandria database"}, "values": {"sites": {"Ca": {"Vzz_1e21_V_per_m2": 0.78, "asymmetry": 0.28, "isotope": "43Ca", "quadrupole_coupling_size_MHz": 0.771, "highest_NQR_line_MHz": 0.164}, "Pt1": {"Vzz_1e21_V_per_m2": 9.63, "asymmetry": 0.0, "Vzz_axis": "along c"}, "Pt2": {"Vzz_1e21_V_per_m2": 10.6, "asymmetry": 0.0, "Vzz_axis": "along c"}, "Pt3": {"Vzz_1e21_V_per_m2": 7.82, "asymmetry": 0.86, "Vzz_axis": "at right angles to c"}, "Ge1": {"Vzz_1e21_V_per_m2": -9.13, "asymmetry": 0.0, "isotope": "73Ge", "quadrupole_coupling_size_MHz": 43.3, "highest_NQR_line_MHz": 7.21}, "Ge2": {"Vzz_1e21_V_per_m2": -3.59, "asymmetry": 0.04, "isotope": "73Ge", "quadrupole_coupling_size_MHz": 17.0, "highest_NQR_line_MHz": 2.83}, "Sb": {"Vzz_1e21_V_per_m2": -14.1, "asymmetry": 0.0, "isotope": "121Sb", "quadrupole_coupling_size_MHz": 186, "highest_NQR_line_MHz": 55.7}}}, "ground_state": {"method": "r²SCAN", "program": "dft", "energy_above_hull_meV_per_atom": 60, "magnetic_order": "none"}, "notes_on_the_results": {"notes": ["By Löwdin's projections in the DFT code, Pt1's d orbitals hold 9.04 electrons, and dxy + dx²−y² − (dxz + dyz)/2 − dz² is −0.07, with z along the axis of Vzz; Pt2's d orbitals hold 9.04 electrons, and dxy + dx²−y² − (dxz + dyz)/2 − dz² is −0.07, with z along the axis of Vzz; Pt3's d orbitals hold 9.05 electrons, and dxy + dx²−y² − (dxz + dyz)/2 − dz² is +0.01, with z along the axis of Vzz. These counts move charge from anions to cations, so they compare only between sites with like neighbours, and to about 0.03 electron. A positive imbalance makes Vzz more positive, but uneven p orbitals, which aren't counted, often outweigh it.", "The gradient at Pt1, Pt2 and Pt3 is what is left of large parts that cancel.", "At Ca, Ge1, Ge2 and Sb, a coarser mesh of k-points may change the gradient by up to a quarter, or by 0.04 × 10²¹ V/m² where it is small.", "We haven't compared a gradient at Pt1, Pt2 and Pt3 with measurement, so the known error doesn't cover it.", "Where the asymmetry is near 1, Vzz's sign and axis say little."]}, "run_times": {"this_property": ["r²SCAN single point with electric field gradients (10 atoms, 1,960 k-points): 96 s on 4 vCPUs (Intel Xeon).", "r²SCAN single point with electric field gradients on a coarser k-mesh as a check (10 atoms, 968 k-points): 68 s on 4 vCPUs (Intel Xeon).", "r²SCAN single point (10 atoms, 432 k-points): 53 s on 4 vCPUs (Intel Xeon).", "Together these used 14 vCPU-minutes."]}}